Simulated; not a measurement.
{"formula": "Nb2Cr3Mn", "space_group": "R-3m", "property": "relaxed structure and formation energy", "method": {"name": "r²SCAN", "program": "dft", "known_error": "On magnetic metals in our tests, it missed measured formation enthalpies by 0.08 eV per atom and volumes by 2% on average. Its competing phases and elements may have used any of our builds. Put on one zero, their energies agreed within 0.13 meV per atom in nine of ten, but about one magnetic run in fifty ended in another state."}, "notes": ["A learned potential took the relaxation's first steps, and DFT finished it. No distortion of lower symmetry was looked for, except any that an order of spins or orbitals brings, so the crystal may be unstable against one.", "The hull is built from a list of measured and predicted phases of these elements, in the same method. Most of those were relaxed by a learned potential and then loosely by DFT, which in a few left the potential's cell as it was.", "In our tests the cohesive energies of 22 transition metals missed by 0.4 eV per atom on average, and a compound carries its elements' errors in proportion.", "The states at the Fermi level are averaged over about 0.1 eV.", "The formation energy is relative to bcc Nb, antiferromagnetic bcc Cr and antiferromagnetic δ-Mn (lower in r²SCAN than its usual form).", "Our list of phases has no other structure of this formula, so none was compared.", "r²SCAN puts the magnetic metals Cr, Fe and Co too low in energy beside many of their compounds, so one that has been made can seem unstable, most of all where that element is among its competing phases. In our tests, the formation energies of CoSb, Co₂P, Zr₂Co, HfCo₂, FeGe, FeSi and Cr₃Si lay about 0.1 to 0.2 eV per atom above measured ones, but those of Pt's alloys with Cr or Fe (CrPt₃, FePt, FePt₃ and Fe₃Pt) lay about as far below.", "r²SCAN can give a metal moments that are too large, or that the real one lacks, and can choose the wrong order."], "caution": "Some of these results are doubtful; see the notes after them.", "values": {"formation_energy_eV_per_atom": 0.123, "energy_above_hull_meV_per_atom": 133, "cohesive_energy_eV_per_atom": 4.3, "band_gap_eV": 0.0, "states_at_fermi_level_per_eV_per_atom": 0.7, "unenhanced_sommerfeld_coefficient_mJ_per_K2_per_mol_of_atoms": 1.64, "density_g_per_cm3": 7.8, "volume_Å3_per_atom": 14.07, "magnetic_order": "ferrimagnetic", "kind_of_order_is_decided_in_this_method": false, "net_moment_μB_per_formula_unit": 2.71, "dimensions_of_bonding": 3, "is_polar": false, "nearest_neighbours_Å": {"Cr–Cr": 2.43, "Cr–Mn": 2.5, "Nb–Mn": 2.85}, "neighbours": {"Nb": "3 Mn at 2.85 Å, 9 Cr (6 at 2.87 and 3 at 2.96 Å) and 4 Nb (3 at 3.00 and 1 at 3.06 Å)", "Cr": "4 Cr at 2.43 Å, 2 Mn at 2.50 Å and 6 Nb (4 at 2.87 and 2 at 2.96 Å) [icosahedron]", "Mn": "6 Cr at 2.50 Å and 6 Nb at 2.85 Å [icosahedron]"}, "lowest_mixture_of_other_formulas": [{"formula": "Cr", "share_of_atoms": 0.5}, {"formula": "NbMn2", "space_group": "Ama2", "share_of_atoms": 0.25, "formation_energy_eV_per_atom": -0.037}, {"formula": "Nb", "share_of_atoms": 0.25}], "energy_above_that_mixture_meV_per_atom": 133}, "structure": {"cell": {"a": 4.854, "c": 12.411}, "sites": [["Nb", "6c", 0, 0, 0.3765], ["Cr", "9d", 0.5, 0, 0.5], ["Mn", "3a", 0, 0, 0]], "relaxed_in": "r²SCAN", "before_relaxation": {"source": "a calculated one from the Alexandria database", "space_group": "R-3m", "cell": {"a": 4.875, "c": 12.079}, "sites": [["Nb", "6c", 0, 0, 0.3739], ["Cr", "9d", 0.5, 0, 0.5], ["Mn", "3a", 0, 0, 0]]}}, "notes_on_the_results": {"notes": ["The magnetic order is undecided, since the lowest states are too close to rank with confidence.", "In its magnetic order, a distortion strains the crystal by up to 2.9%, which is averaged out in the structure that is given."]}, "run_times": {"relaxation_and_ground_state": ["The learned potential PET-OMat, first guess at the structure, which DFT may not use (6 atoms): 9 s on 4 vCPUs (AMD EPYC).", "r²SCAN single point, 14 runs: from 7 s (6 atoms, 8×8×8 k-mesh, light settings) to 35 s (12 atoms, 256 k-points, spin-polarised, light settings) on 4 vCPUs (AMD EPYC), summing to 4.2 min.", "r²SCAN single point, 10 runs (spin-polarised): from 15 s (6 atoms, 10×10×10 k-mesh) to 38 s (12 atoms, 500 k-points) on 16 vCPUs (AMD EPYC), summing to 4.3 min.", "r²SCAN relaxation, 12 runs (spin-polarised): from 14 s (6 atoms, 10×10×10 k-mesh, 4 steps) to 57 s (12 atoms, 240 k-points, 6 steps) on 16 vCPUs (AMD EPYC), summing to 6.3 min.", "r²SCAN single point with band energies (6 atoms, 10×10×10 k-mesh, bands at 672 k-points, spin-polarised): 23 s on 16 vCPUs (AMD EPYC).", "Together these used 3.2 vCPU-hours."]}}